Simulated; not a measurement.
{"formula": "Ba2LaSbO6", "space_group": "R-3", "property": "point defect", "of": {"defect": "La vacancy"}, "method": {"name": "HSE06 supercell at one k-point, with the atoms held where r²SCAN left them after a search in PBEsol, and corrected for its size", "program": "VASP 6.6.1, with our DFT code for the band gap and the permittivities, and pydefect 0.10.1 for the correction", "known_error": "This sort of defect wasn't checked systematically, but donors' levels deeper than 0.1 eV were 0.3 eV from measured ones on average, and anion vacancies' 0.5 eV."}, "notes": ["Charges from +3 to −3 were calculated, in a supercell of 60 atoms whose images lie 10.5 Å apart. There, at one mean-value k-point, away from Γ, VASP relaxed 47 defect structures with PBEsol, and then, with r²SCAN, the best at each charge that the defect held. A relaxation stops, often at its first step in the second functional, once it is predicted to gain under 4 meV more in the first or 8 meV in the second, and that gain is counted. One that runs out of steps may have up to 50 meV left. The size correction (after Kumagai and Oba) uses a static permittivity of 20 to 27 by axis.", "The remaining notes are on the crystal's structure and ground state.", "The gap in r²SCAN is typically 20 to 30% too narrow, by our tests."], "caution": "Some of these results are doubtful; see the notes after them.", "values": {"stable_charges": null, "transition_levels": null}, "structure": {"cell": {"a": 6.14, "c": 14.852}, "sites": [["Ba", "6c", 0, 0, 0.2517], ["La", "3a", 0, 0, 0], ["Sb", "3b", 0, 0, 0.5], ["O", "18f", 0.031, 0.4669, 0.2441]], "relaxed_in": "r²SCAN", "starting_structure": "a calculated one from the Materials Project"}, "ground_state": {"method": "r²SCAN", "program": "our DFT code", "energy_above_hull_meV_per_atom": 0, "magnetic_order": "none"}, "notes_on_the_results": {"notes": ["VASP then ran HSE06 on eight of the defect's structures and on the perfect cell, with the atoms held. Those are the states that were stable in r²SCAN or might become so, and the hybrid hasn't tested any other charge. The valence-band top is the perfect cell's highest level, moved by r²SCAN's step from its k-point to the true top, and the gap of 5.9 eV is HSE06's by our DFT code. These values leave out spin–orbit coupling, which hardly changes the ground state's gap.", "Its levels in HSE06 aren't settled, since not every run finished soundly.", "Counting from the valence-band top, the study from r²SCAN's energies, in the same gap, has (+3/+2) at 0.82 eV; (+2/+1) at 1.30 eV; (+1/0) at 1.32 eV; (0/−3) at 1.43 eV. Not all of that study's levels are settled.", "These further numbers aren't settled. By HSE06's own states, at +3, +2, +1, 0, −1, −2 and −3, (+3/+2) lies 0.87 eV above the valence-band top, the metastable (−2/−3) lies 1.13 eV above the valence-band top, (+2/0) lies 1.33 eV above the valence-band top and (0/−3) lies 1.50 eV above the valence-band top."]}, "run_times": {"this_property": ["Our DFT code, r²SCAN single point (10 atoms, 4×4×4 k-mesh): 7 s on 4 vCPUs (AMD EPYC).", "Our DFT code, HSE06 single point with band energies (10 atoms, 3×3×3 k-mesh, bands at 1 k-point): 16 s on 16 vCPUs (AMD EPYC).", "Our DFT code, r²SCAN single point with band energies (10 atoms, 5×5×5 k-mesh, bands at 4 k-points): 10 s on 4 vCPUs (AMD EPYC).", "Our DFT code, r²SCAN DFPT Γ-point phonons, permittivity and Born charges with their ground state (10 atoms, 4×4×4 k-mesh, further k-points of its own for the field's response): 22 s on 16 vCPUs (AMD EPYC).", "pydefect, finite-size charge corrections, 64 runs: 2 to 3 s each on 4 vCPUs, summing to 2.5 min.", "Its runs, timed or not, include those on the perfect crystal, and the semilocal search for the defect's structures."]}}